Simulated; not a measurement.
{"formula": "K3AuSe2", "space_group": "R-3c", "property": "spin–orbit splittings at the band edges", "method": {"name": "r²SCAN with spin–orbit coupling", "program": "dft", "known_error": "In our tests on 11 semiconductors with no atom heavier than tellurium, r²SCAN's split-off energies were typically 5% under the measured ones (in Carrier and Wei, arXiv:cond-mat/0403409), while its gaps are usually too narrow, and its spin splittings have had only one test against measurement (Sakano et al., arXiv:1205.3005)."}, "notes": ["The bands, and so the gap, were made self-consistent with spin–orbit coupling, with no atom moved.", "The crystal has an inversion, which with time reversal keeps every level twofold, so no band's spins are split.", "Coordinates of k are in the reciprocal axes of the conventional cell.", "The remaining notes are on the crystal's structure and ground state.", "The gap in r²SCAN+rVV10 is typically 20 to 30% too narrow, by our tests.", "With spin–orbit coupling a gap in r²SCAN+rVV10 is usually too narrow, so it needn't be nearer the real one than the gap without."], "values": {"r²SCAN_gap_without_the_coupling_eV": 2.59, "r²SCAN_gap_with_the_coupling_eV": 2.47, "valence_top_at": "near k = (0.04, 0, 1.17)", "conduction_bottom_at": "Γ", "valence_spin_splitting_meV": 0, "valence_spin_splitting_coefficient_α_eV_Å": 0, "conduction_spin_splitting_meV": 0, "conduction_spin_splitting_coefficient_α_eV_Å": 0}, "structure": {"cell": {"a": 8.836, "c": 18.083}, "sites": [["K", "18e", 0.2908, 0, 0.25], ["Au", "6b", 0, 0, 0], ["Se", "12c", 0, 0, 0.1344]], "relaxed_in": "r²SCAN+rVV10", "starting_structure": "a measured one from the Crystallography Open Database"}, "ground_state": {"method": "r²SCAN+rVV10", "program": "dft", "energy_above_hull_meV_per_atom": 0, "magnetic_order": "none"}, "notes_on_the_results": {"notes": ["Without the coupling, neither edge is a threefold level that lies clear of the other bands, so no split-off energy is given."]}, "run_times": {"this_property": ["r²SCAN single point, 2 runs (12 atoms): 9 s (3×3×3 k-mesh) and 13 s (98 k-points) on 4 vCPUs (AMD EPYC).", "r²SCAN single point with band energies, 2 runs (12 atoms, 3×3×3 k-mesh): 13 s (bands at 19 k-points) and 18 s (bands at 43 k-points) on 4 vCPUs (AMD EPYC).", "r²SCAN+SOC single point with band energies (12 atoms, 3×3×3 k-mesh, with a search for the band edges over many further k-points): 11 s on 16 vCPUs (AMD EPYC).", "Together these used 6.5 vCPU-minutes."]}}